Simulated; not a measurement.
{"formula": "LiPdAu2O4", "space_group": "C2/m", "property": "optical response and colour of a metal", "method": {"name": "r²SCAN", "program": "dft", "known_error": "In our tests on 21 metals, its reflectance near 633 nm missed the measured one by 4 percentage points in the median, but by 19 to 28 in copper, TiN and AuAl₂, and in an earlier test by 38 in VN."}, "notes": ["The spectrum is that of independent particles, without local fields or spin–orbit coupling. The free electrons' damping isn't calculated, but taken as 0.1 eV. The transitions between bands are smeared by 0.1 eV, and their lifetimes, which would smooth peaks and dips, are left out.", "A reflectance is a flat surface's at normal incidence, and the colour is that of its mirror reflection in daylight. They and ε are means over polarisations. The film is free-standing and has that mean ε, and the sunlight is AM1.5G. The sphere is far smaller than the wavelength, and a value for a range is a mean over photon energy. The dip is the lowest clear local minimum from 390 to 750 nm, and its place is only rough.", "r²SCAN puts the filled d bands of Au too high, so any transitions from them begin too low, in a true metal by some tenths of an eV.", "The lowest plasmon is taken as the first energy at which ε₁ rises through zero with an ε₂ under 2, or under 5 if that zero is sharp. The strongest peak of energy loss can lie far higher."], "values": {"unscreened_plasma_energy_of_free_electrons_eV": 3.32, "least_unscreened_plasma_energy_over_polarisations_eV": 1.32, "polarisation_of_plasmon_and_onset": "in the direction in which the crystal conducts best", "lowest_plasmon_eV": 7.98, "interband_onset_eV": null, "reflectance_percent": {"450 nm": 33, "550 nm": 36, "633 nm": 31, "650 nm": 32}, "permittivity_at_633_nm": {"ε1": 6.8, "ε2": 7.6}, "dip_in_reflectance": {"wavelength_nm": 420, "reflectance_percent": 30}, "interband_ε2": {"0.5 eV": 7.3, "0.75 eV": 5.6, "1 eV": 6.4, "1.25 eV": 7.6, "1.5 eV": 5.4, "2 eV": 7.1, "3 eV": 6.8, "5 eV": 8.7}, "colour_CIELAB": {"L*": 65, "a*": -5, "b*": 1, "C*": 6}, "sunlight_absorbed_by_an_opaque_piece_percent": 61, "daylight_through_a_10_nm_film_percent": 41, "width_of_hyperbolic_range_eV": 0.59, "absorption_of_a_small_sphere_in_water_um2_per_um3": {"400 to 700 nm": 14, "700 to 1350 nm": 11}, "mean_interband_ε2_from_800_to_2500_nm": 6.3}, "structure": {"cell": {"a": 12.186, "b": 3.048, "c": 5.128, "beta": 97.7}, "sites": [["Li", "2a", 0, 0, 0], ["Pd", "2d", 0, 0.5, 0.5], ["Au", "4i", 0.2513, 0, 0.7367], ["O", "4i", 0.0843, 0, 0.6896], ["O", "4i", 0.4134, 0, 0.8046]], "relaxed_in": "r²SCAN", "starting_structure": "a calculated one, made by putting other elements into a structure from the Materials Project or the Crystallography Open Database and relaxing it with the learned potential PET-OMat"}, "ground_state": {"method": "r²SCAN", "program": "dft", "energy_above_hull_meV_per_atom": 25, "magnetic_order": "none"}, "notes_on_the_results": {"notes": ["The free electrons' plasma energy is 3.32 eV (4.2 along c, 3.7 along b and 1.3 perpendicular to the bc plane). The plasmon is given for light polarised in the direction in which the crystal conducts best. That polarisation's ε₁ first rises through zero at 1.46 eV, but with an ε₂ of 4.5 that is too damped to count as a plasmon. With such a loss a zero counts only if its width is under a fifth of its energy, and this one's width is 0.42 eV. The lowest zero that is sharp, or has little loss, is the plasmon at 7.98 eV.", "Up to 8 eV, the mean ε₂ of the transitions between bands has local peaks of 7.6 at 1.2 eV, 11 at 2.4 eV and 9.1 at 3.3 eV. For light polarised in the direction in which the crystal conducts best, the ε₂ of the transitions between bands is already over 1 at 0.3 eV, the lowest energy that is looked at, so no onset is given. A clear window, in which it stays under 1 just above the plasmon, is looked for only where the plasmon lies under 5 eV.", "At 633 nm, by axis, ε is 3.1 + 6.7i perpendicular to the ab plane, 5.0 + 4.9i along b and 12 + 11i along a. Depending on the polarisation, the reflectance runs from 24 to 40%, a contrast of 16 points.", "Between 0.5 and 5 eV, a small sphere of it in water absorbs with its most prominent peak at 1.44 eV, where its cross-section for each volume is 14 μm² per μm³ and ε is −0.78 + 4.9i for the polarisation that absorbs most. By 5 eV that cross-section has risen further, to 56. The sphere's plasmon needs ε₁ near −3.5 and a small ε₂.", "From 0.38 eV to 0.97 eV the crystal is hyperbolic: ε₁ is negative for one polarisation and positive for another, and in both larger in size than ε₂. The loss matters least at 0.64 eV, where ε is −27 + 9.7i along b and 14 + 5.4i perpendicular to the bc plane. Its lower end is set by the positive ε₁, and just beyond it ε is 6.4 + 7.1i perpendicular to the bc plane. Its upper end is set by the negative ε₁, and just beyond it ε is −10 + 10i along c."]}, "run_times": {"this_property": ["r²SCAN single point with independent-particle optics (8 atoms, 756 k-points, 378-point k-mesh for the optics, 79 bands, k·p interpolation between the k-points): 62 s on 4 vCPUs (Intel Xeon)."]}}